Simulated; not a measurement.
{"material": "amorphous C₉₄H₆ at 3.098 g/cm³", "family": "covalent amorphous films", "design": {"base": "C", "second": "H", "second_percent": 6, "third": null, "third_percent": 0, "fourth": null, "fourth_percent": 0, "packing": 92}, "nominal_atomic_percent": {"C": 94.0, "H": 6.0}, "method": "One cell of this glass, which learned potentials quenched from the melt and DFT then relaxed. One cell's values scatter about the glass's. Springs hindered gas molecules from forming while it was hot, and where there is Si they also hinder any O from bonding to C or H. The density is an input. So fast a quench leaves far more dangling bonds than a real film has, and the composition may really crystallise or unmix. VASP then calculated the cells in r²SCAN+rVV10 at one k-point, without spin. A cell counts as relaxed if no force is over 0.15 eV/Å. A learned potential proposes how the ions follow a strain or a field, and directions in which it slides are pinned. That can leave one cell's modulus a fifth too high. The moduli are Voigt's averages, an upper bound. Neighbours are counted within 0.4 Å of the sum of their covalent radii but not across four-membered rings, and their means are over the atoms other than hydrogen. The mean bond length averages each kind of bond's median, and leaves out bonds to hydrogen. The formation energy is from the elements' crystals and molecules, whose runs had their own cutoff and k-meshes, with no correction. The electrons' responses are plain r²SCAN's. The spectrum is of independent electrons on a finer mesh, with the empty bands raised by HSE06's shift. The index is at 633 nm, from ε∞ in a finite field, with that spectrum's dispersion. A defect's absorption can pull a cell's index below √ε∞.", "check_against_measurements": {"summary": "Against measurements on deposited films, at their measured densities, this method's mean error, and its root-mean-square error in a change, were: Young's modulus 15% high and 31% (9 cases, and 4 with no value); index 31% high and 76% (10 cases, and 7 with no value); dielectric constant κ 4% low and 23% (13 cases, and 1 with no value). Over amorphous materials of all sorts, they were 1% high and 2% for 50 bond lengths, and 1% high and 13% for 53 coordination numbers. The index did no better than predicting no change. No formation energy or thermal conductivity was compared.", "properties": {"Young's modulus": {"bar": "missed, with an error in a change of 31%, against a bar of 22% and 143% for predicting no change", "least_change_taken_as_resolved": "37%"}, "dielectric constant κ": {"bar": "missed, with an error in a change of 23%, against a bar of 15% and 40% for predicting no change", "least_change_taken_as_resolved": "27%"}, "mean bond length": {"bar": "missed, with an error in a change of 2.7% among films, against a bar of 2% and 22% for predicting no change", "least_change_taken_as_resolved": "4%"}, "mean coordination number": {"bar": "missed, with an error in a change of 13% (15% among films), against a bar of 10% and 69% for predicting no change", "least_change_taken_as_resolved": "17%"}}, "failed": {"refractive index": "an error in a change of 76%, against a bar of 3.5% and 18% for predicting no change"}}, "atoms_in_the_cell": {"C": 96, "H": 6}, "density_g_per_cm3": 3.098, "youngs_modulus_gpa": 720.352, "mean_coordination": 3.729, "mean_bond_length_angstrom": 1.51, "formation_energy_ev_per_atom": 0.597, "pressure_gpa": 17.124, "bulk_modulus_gpa": 367.429, "shear_modulus_gpa": 306.991, "hse06_gap_between_levels_at_gamma_ev": 0.789, "failures": ["It gave no response to a field. Its ε∞ was very uneven or far too large, as a level in the gap can make it, and is left out."], "structure_from_the_learned_potential": {"cubic_cell_side_angstrom": 8.533, "positions_angstrom": {"C": [[0.245, 2.138, 6.745], [3.484, 1.974, 2.168], [2.734, 5.705, 3.352], [6.465, 1.213, 2.541], [1.299, 3.803, 3.628], [4.344, 5.769, 1.703], [0.326, 0.138, 8.218], [8.164, 8.2, 1.1], [0.114, 5.826, 3.289], [0.66, 0.401, 4.745], [4.208, 7.12, 2.44], [6.8, 0.132, 1.592], [5.337, 1.207, 3.564], [7.236, 3.976, 4.418], [3.891, 5.46, 4.391], [4.445, 8.082, 1.376], [7.459, 2.071, 2.856], [8.386, 2.493, 0.487], [0.916, 2.747, 4.496], [4.597, 6.15, 0.273], [7.824, 4.797, 5.72], [6.663, 5.398, 2.229], [1.364, 7.585, 8.085], [7.026, 2.347, 8.369], [7.256, 4.601, 8.515], [0.884, 4.639, 1.384], [4.96, 3.739, 8.451], [6.063, 0.85, 4.772], [4.227, 2.427, 8.387], [4.381, 8.356, 7.555], [7.217, 1.446, 5.066], [3.555, 3.728, 6.053], [2.808, 7.164, 3.005], [1.438, 1.442, 3.967], [2.019, 1.807, 0.182], [1.594, 7.872, 5.078], [6.991, 5.855, 0.753], [1.729, 7.319, 1.93], [4.378, 2.517, 1.334], [5.838, 6.36, 6.063], [5.058, 3.735, 5.869], [6.309, 3.505, 0.363], [5.829, 7.913, 1.123], [2.804, 8.005, 4.28], [1.644, 5.425, 5.446], [1.188, 2.994, 5.975], [0.055, 2.362, 1.998], [8.057, 8.37, 6.916], [0.615, 8.373, 2.294], [6.706, 8.531, 7.304], [2.69, 2.553, 6.396], [7.404, 2.87, 7.015], [5.76, 7.464, 7.275], [4.928, 1.173, 8.005], [0.759, 4.499, 6.192], [3.125, 1.249, 5.775], [8.229, 6.653, 0.785], [3.084, 5.155, 1.975], [5.314, 3.584, 1.444], [3.994, 1.509, 3.43], [2.329, 7.514, 0.522], [5.321, 4.801, 2.315], [8.431, 6.959, 6.536], [8.521, 8.061, 3.715], [2.264, 1.616, 1.569], [2.872, 2.406, 7.877], [7.747, 4.658, 3.066], [7.481, 6.308, 5.513], [3.066, 5.008, 5.606], [4.649, 6.614, 5.133], [1.447, 5.217, 3.965], [8.333, 0.919, 5.888], [0.917, 4.877, 7.663], [0.692, 1.601, 8.166], [4.924, 4.593, 3.733], [2.291, 4.715, 0.986], [1.136, 1.284, 2.44], [7.992, 6.857, 4.094], [7.751, 2.552, 4.25], [3.862, 7.68, 5.244], [5.924, 6.781, 0.219], [0.449, 3.754, 2.475], [6.281, 1.131, 7.973], [5.721, 3.953, 4.561], [3.748, 0.139, 6.273], [0.624, 6.118, 1.848], [1.243, 6.841, 5.85], [3.748, 7.507, 0.186], [0.117, 4.119, 0.205], [4.641, 5.009, 7.8], [5.664, 4.923, 6.682], [2.887, 1.048, 4.308], [0.398, 6.417, 7.908], [7.058, 4.39, 6.976], [3.363, 4.856, 7.116], [2.312, 4.733, 8.08]], "H": [[4.111, 0.519, 1.575], [6.769, 2.404, 6.285], [5.79, 8.53, 5.338], [5.368, 2.808, 6.315], [4.94, 7.262, 3.221], [6.585, 6.34, 2.77]]}}, "structure_relaxed_by_dft": {"cubic_cell_side_angstrom": 8.533, "positions_angstrom": {"C": [[0.231, 2.126, 6.758], [3.484, 2.026, 2.209], [2.722, 5.723, 3.346], [6.477, 1.185, 2.541], [1.296, 3.82, 3.647], [4.341, 5.764, 1.688], [0.327, 0.1, 8.194], [8.198, 8.159, 1.098], [0.095, 5.806, 3.309], [0.654, 0.475, 4.769], [4.209, 7.124, 2.409], [6.817, 0.126, 1.565], [5.334, 1.152, 3.556], [7.216, 3.955, 4.414], [3.874, 5.475, 4.385], [4.441, 8.092, 1.345], [7.463, 2.034, 2.879], [8.36, 2.462, 0.508], [0.864, 2.747, 4.492], [4.585, 6.147, 0.25], [7.805, 4.78, 5.73], [6.655, 5.42, 2.217], [1.416, 7.406, 7.854], [7.0, 2.341, 8.377], [7.248, 4.591, 8.516], [0.877, 4.603, 1.398], [4.961, 3.758, 8.462], [6.05, 0.819, 4.78], [4.164, 2.496, 8.395], [4.351, 8.356, 7.528], [7.202, 1.417, 5.081], [3.559, 3.738, 6.017], [2.82, 7.174, 2.954], [1.439, 1.473, 3.958], [1.996, 1.837, 0.225], [1.46, 7.836, 4.894], [6.991, 5.839, 0.75], [1.734, 7.294, 1.856], [4.351, 2.555, 1.349], [5.812, 6.365, 6.052], [5.062, 3.741, 5.847], [6.298, 3.502, 0.364], [5.833, 7.91, 1.1], [2.765, 8.018, 4.232], [1.635, 5.448, 5.497], [1.167, 2.982, 5.958], [0.049, 2.335, 2.018], [8.019, 8.356, 6.93], [0.669, 8.346, 2.294], [6.666, 0.03, 7.291], [2.657, 2.584, 6.384], [7.38, 2.855, 7.02], [5.741, 7.468, 7.27], [4.848, 1.212, 7.967], [0.75, 4.47, 6.201], [3.094, 1.268, 5.792], [8.245, 6.613, 0.788], [3.072, 5.141, 1.966], [5.32, 3.599, 1.452], [3.996, 1.507, 3.432], [2.332, 7.432, 0.417], [5.321, 4.826, 2.312], [8.362, 6.928, 6.557], [0.203, 7.982, 3.818], [2.252, 1.653, 1.561], [2.755, 2.725, 7.919], [7.734, 4.641, 3.071], [7.464, 6.286, 5.508], [3.059, 5.039, 5.619], [4.615, 6.625, 5.128], [1.439, 5.234, 3.996], [8.318, 0.915, 5.906], [0.915, 4.749, 7.679], [0.682, 1.568, 8.169], [4.923, 4.616, 3.73], [2.297, 4.629, 1.028], [1.14, 1.273, 2.442], [7.973, 6.801, 4.133], [7.751, 2.539, 4.264], [3.811, 7.688, 5.226], [5.923, 6.776, 0.193], [0.418, 3.748, 2.489], [6.213, 1.153, 7.976], [5.718, 3.953, 4.547], [3.705, 0.141, 6.257], [0.624, 6.089, 1.853], [1.267, 6.93, 6.037], [3.752, 7.497, 0.149], [0.099, 4.061, 0.221], [4.645, 5.015, 7.784], [5.656, 4.919, 6.676], [2.869, 1.064, 4.314], [0.396, 6.32, 7.935], [7.048, 4.379, 6.981], [3.387, 4.807, 7.087], [2.356, 4.344, 8.072]], "H": [[4.128, 0.544, 1.535], [6.729, 2.41, 6.294], [5.776, 8.502, 5.353], [5.334, 2.799, 6.3], [4.937, 7.264, 3.198], [6.568, 6.37, 2.739]]}}, "run_times": ["melt and quenches on learned NEPs in LAMMPS, and an anneal on PET-MAD-S 1.6, 6 runs (102 to 103 atoms): 3,325 to 3,573 s each on 4 vCPUs (Intel Xeon).", "r²SCAN+rVV10 relaxation in VASP, 6 runs (102 to 103 atoms): 177 to 1,112 s each on 16 vCPUs (AMD EPYC, Intel Xeon).", "r²SCAN response to a field in VASP, with no result, 3 runs: 42 to 62 s each on 16 vCPUs (AMD EPYC).", "r²SCAN+rVV10 elastic constants in VASP, 6 runs (102 to 103 atoms): 334 to 1,109 s each on 16 vCPUs (AMD EPYC, Intel Xeon).", "HSE06 levels in VASP, 4 runs (102 to 103 atoms): 65 to 170 s each on 16 vCPUs (AMD EPYC).", "r²SCAN optical spectrum in VASP, 4 runs (102 to 103 atoms): 304 to 350 s each on 16 vCPUs (AMD EPYC, Intel Xeon).", "r²SCAN response to a field in VASP (102 atoms): 939 s on 16 vCPUs (AMD EPYC).", "r²SCAN+rVV10 force constants in VASP (102 atoms): 614 s on 16 vCPUs (AMD EPYC)."]}